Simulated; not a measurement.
{"formula": "KGeVS3", "space_group": "P2_1/m", "property": "refractive index and optical absorption", "method": {"name": "r²SCAN by independent particles, moved to HSE06's gap, without excitons, local fields, phonons or spin–orbit coupling", "program": "dft", "known_error": "We have no test on magnets, and in our tests on 54 other crystals with direct gaps over 1.2 eV, it missed the refractive index measured below the gap by 3% on average."}, "notes": ["HSE06 can open a false gap in a magnetic chalcogenide, pnictide or intermetallic compound of V, Cr, Fe, Co or Ni that is really a metal, or make a real gap far too wide: in one of our tests three times the measured one.", "The onsets share the error of HSE06's gap. In our tests on 44 magnetic insulators of 3d metals, HSE06 missed the measured gap, mostly an edge of absorption, by 0.7 eV on average, and was usually too wide.", "Coordinates of k are in the reciprocal axes of the conventional cell.", "The remaining notes are on the crystal's structure and ground state.", "r²SCAN can choose the wrong magnetic order, or give one to a crystal that really has none."], "caution": "Some of these results are doubtful; see the notes after them.", "structure": {"cell": {"a": 7.862, "b": 3.654, "c": 10.405, "beta": 113.61}, "sites": [["K", "2e", 0.1959, 0.25, 0.2499], ["Ge", "2e", 0.1485, 0.25, 0.5637], ["V", "2e", 0.6043, 0.25, 0.1314], ["S", "2e", 0.1546, 0.25, 0.7858], ["S", "2e", 0.6196, 0.25, 0.9135], ["S", "2e", 0.6329, 0.25, 0.3854]], "relaxed_in": "r²SCAN", "starting_structure": "a calculated one from the Open Quantum Materials Database"}, "values": {"refractive_index_at_long_wavelengths": 2.99, "electronic_permittivity": 8.92, "refractive_index_at_589_nm": 3.04, "refractive_index_at_589_nm_by_polarisation": {"at 27° from c": 2.5, "at 50° from a": 3.35, "along b": 3.3}, "birefringence_at_long_wavelengths": 0.912, "birefringence_at_589_nm": 0.854, "abbe_number": null, "onset_of_direct_absorption_at_1_per_μm_eV": 0.93, "onset_above_band_gap_eV": 0.03, "onset_of_direct_absorption_at_10_per_μm_eV": 1.05, "direct_absorption_at_589_nm_per_μm": 20, "efficiency_of_an_ideal_solar_cell_0.5_μm_thick_by_direct_absorption_percent": 28.6}, "ground_state": {"method": "r²SCAN", "program": "dft", "energy_above_hull_meV_per_atom": 53, "magnetic_order": "ferromagnetic", "kind_of_order_is_decided_in_this_method": false}, "notes_on_the_results": {"notes": ["Every transition is moved up by 0.67 eV, which makes the least direct gap 0.93 eV, as in HSE06. The band gap in HSE06 is 0.89 eV, and without phonons nothing is absorbed between the two.", "The transition across r²SCAN's least direct gap, at a point near k = (0.48, 0.1, −0.48), is weak: its Kane energy 2|p|²/m is 0.19 eV, as a mean over polarisations. That is summed over the 2 transitions within about 0.03 eV of the lowest. The first transition at that point whose mean Kane energy is 1 eV or more lies 1.55 eV higher.", "Some polarisation reaches 1 per μm at 0.93 eV, and at 1.06 eV all of them do, a spread of 0.14 eV. The first polarisation lies at 46° from c and the last at 18° from a, 86° apart.", "Up to 8 eV, the mean ε₂, smoothed by 0.1 eV, has peaks of 6.2 at 1.1 eV, 5.0 at 2.2 eV and 8.1 at 5.6 eV.", "Light of 589 nm lies above the direct gap, so the index there is the real part of a complex one, which we haven't tested and which can change fast with the wavelength. The mean index doesn't rise from 656 nm to 486, where it is 3.01 and 2.69, so it has no Abbe number.", "Sunlight (AM1.5G) offers 52.1 mA/cm² above the band gap of 0.89 eV, of which a film 500 nm thick on a mirror, with no reflection at its front, absorbs 51.4. With only the radiative loss of a perfect absorber with that gap, a film's efficiency would be 28.6%. That is as uncertain as the absorption near the edge.", "The shift exceeds the gap that it corrects, so the strength of the absorption near the edge is uncertain. Where that absorption is strong, the index is uncertain too, even at long wavelengths. In a magnet one shift for all transitions is crude, and those within an ion's own shell, which colour many such crystals, are missing.", "The remaining notes are on the crystal's structure and ground state.", "The magnetic order is undecided, since the lowest states are too close to rank with confidence.", "Calculated moments can open a gap as narrow as this crystal's in one that is really a metal, as r²SCAN's do in TaSe₂, though a real gap may also be wider."]}, "run_times": {"this_property": ["HSE06 single point with band energies, 3 runs (12 atoms, 30 k-points, spin-polarised): from 82 s (bands at 9 k-points) to 2.1 min (bands at 8 k-points) on 16 vCPUs (Intel Xeon), summing to 4.9 min.", "PBEsol+U single point, 4 runs (12 atoms, 12 k-points, spin-polarised): 4 to 9 s each on 4 vCPUs (AMD EPYC), summing to 23 s.", "PBEsol+U search for the lowest filling of the orbitals (12 atoms, 12 k-points, spin-polarised, light settings): 14 s on 4 vCPUs (AMD EPYC).", "r²SCAN single point with independent-particle optics (12 atoms, 144 k-points, 72-point k-mesh for the optics, 118 bands, k·p interpolation between the k-points, spin-polarised): 37 s on 16 vCPUs (Intel Xeon).", "r²SCAN single point with independent-particle optics (12 atoms, 144 k-points, 1 k-point for the optics, 26 empty bands, spin-polarised): 44 s on 16 vCPUs (Intel Xeon).", "Together these used 1.7 vCPU-hours."]}}